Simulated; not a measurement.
{"formula": "NaUF6", "space_group": "Fm-3m", "property": "Bader charges", "method": {"name": "r²SCAN+U (U = 1 eV on uranium), with Bader's analysis of the density", "program": "our DFT code", "known_error": "In our tests on over 100 crystals, our DFT code's and VASP's mean charges of an element differed by 0.01 e in the median, and by about 0.3 e at most, in perchlorates, where our DFT code's match a calculation with all the electrons."}, "notes": ["A Bader charge is not an oxidation state: in a salt it's usually smaller, and in an alloy it also counts how the atoms share the space.", "Our own script averages the atoms' charges, and gives any maximum of the density on a bond between two like atoms of a non-metal or metalloid to those atoms.", "The values leave out spin–orbit coupling.", "The remaining notes are on the crystal's structure and ground state.", "The ground state's moments on uranium are the spins alone, without the orbital moments that spin–orbit coupling brings. The real moments on uranium, and their order, may be quite different, or they may vanish.", "In our tests on UO₂, CeO₂ and CeF₃, the gap in r²SCAN+U was about 1 to 3 eV too narrow (against the measured gaps in Chen and Kaltsoyannis, J. Phys. Chem. C 126, 11426, 2022; Lukens et al., Chemical Science, 2023; and Itoh et al., Journal of Luminescence, 2009).", "With spin–orbit coupling a gap in r²SCAN+U is usually too narrow, so it needn't be nearer the real one than the gap without.", "r²SCAN+U can choose the wrong magnetic order, or give one to a crystal that really has none."], "caution": "The crystal's structure or ground state is in some doubt; see the notes after the results.", "values": {"mean_charges_e": {"Na": 0.92, "U": 3.18, "F": -0.68}, "mean_basin_volumes_Å3": {"Na": 8.2, "U": 15.7, "F": 18.0}}, "structure": {"cell": {"a": 8.715}, "sites": [["Na", "4a", 0, 0, 0], ["U", "4b", 0.5, 0.5, 0.5], ["F", "24e", 0.2614, 0, 0]], "relaxed_in": "r²SCAN+U (U = 1 eV on uranium)", "starting_structure": "a calculated one from the Materials Project"}, "ground_state": {"method": "r²SCAN+U", "program": "our DFT code", "energy_above_hull_meV_per_atom": 0, "magnetic_order": "ferromagnetic", "kind_of_order_is_decided_in_this_method": false}, "notes_on_the_results": {"notes": ["The basins leave out 20% of the cell, where the density is under 0.001 electrons per bohr³.", "The remaining notes are on the crystal's structure and ground state.", "The magnetic order is undecided, since the lowest states are too close to rank with confidence."]}, "run_times": {"this_property": ["Our DFT code, r²SCAN+U single point with Bader charges (8 atoms, 6×6×6 k-mesh, spin-polarised): 10 s on 4 vCPUs (AMD EPYC)."]}}